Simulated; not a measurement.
{"formula": "FeNi5Pt6", "space_group": "Immm", "property": "magnetic ground state among collinear orders", "method": {"name": "r²SCAN", "program": "dft", "known_error": "On metals of V to Ni other than oxides and halides in our tests, it told rightly whether a magnet has a net moment or is an antiferromagnet in 82 of 96, made strong magnets' net moments 14% too large on average, and gave moments to 13 of 22 that have no magnetic order. Its competing phases and elements may have used any of our builds. Put on one zero, their energies agreed within 0.13 meV per atom in nine of ten, but about one magnetic run in fifty ended in another state."}, "notes": ["The moments are spins alone, and a site's is that within a sphere whose radius is about 0.4 of its atom's shortest bond.", "A label such as Ni1 counts that element's sites, in the structure's order.", "The values with spin–orbit coupling rest on a further run, with no atom moved and the spins started along c. All the others leave it out.", "Moments that are too large can reverse the polarisation's sign, as they do in iron.", "r²SCAN puts the magnetic metals Cr, Fe and Co too low in energy beside many of their compounds, so one that has been made can seem unstable, most of all where that element is among its competing phases.", "In our tests r²SCAN made most magnetic metals' net moments too large, a few by over half. A weak moment can be several times too large, and even a large one may not be real."], "caution": "Some of these results are doubtful; see the notes after them.", "values": {"magnetic_order": "ferromagnetic", "kind_of_order_is_decided_in_this_method": true, "net_moment_μB_per_formula_unit": 10.18, "magnetisation_T": 0.75, "site_moments_μB": {"Fe": 3.4, "Ni1": 1.0, "Ni2": 0.98, "Ni3": 0.97, "Pt1": 0.4, "Pt2": 0.39}, "spin_polarisation_at_fermi_level_percent": -64, "with_spin_orbit": {"sizes_of_spin_moments_μB": {"Fe": 3.39, "Ni": 0.96, "Pt": 0.38}, "net_spin_moment_μB_per_formula_unit": 9.99}, "without_it_on_the_same_k_points": {"sizes_of_spin_moments_μB": {"Fe": 3.41, "Ni": 0.99, "Pt": 0.39}, "net_spin_moment_μB_per_formula_unit": 10.19}, "list_of_orders": [{"order": "parallel spins", "energy_meV_per_magnetic_atom": 0}, {"order": "spins opposed in none of the Fe–Fe pairs at 3.84 Å, 1/4 at 7.05 Å and half at 7.21 Å", "energy_meV_per_magnetic_atom": 23}, {"order": "spins opposed in all of the Fe–Fe pairs at 3.84 Å, half at 7.05 Å and all at 7.21 Å", "energy_meV_per_magnetic_atom": 39}, {"order": "spins opposed in none of the Fe–Fe pairs at 3.84 Å, half at 7.05 Å and all at 7.21 Å", "energy_meV_per_magnetic_atom": 50}]}, "structure": {"cell": {"a": 3.834, "b": 7.218, "c": 11.495}, "sites": [["Fe", "2a", 0, 0, 0], ["Ni", "2d", 0.5, 0, 0.5], ["Ni", "4i", 0, 0, 0.337], ["Ni", "4j", 0.5, 0, 0.1662], ["Pt", "4h", 0, 0.2528, 0.5], ["Pt", "8l", 0, 0.2498, 0.1675]], "relaxed_in": "r²SCAN", "starting_structure": "a calculated one from the Alexandria database"}, "ground_state": {"method": "r²SCAN", "program": "dft", "energy_above_hull_meV_per_atom": 3}, "notes_on_the_results": {"notes": ["By their coarse meshes of k-points, the list's energies can be several meV off.", "The polarisation is averaged over about 0.1 eV, and is negative since it favours the minority spin.", "This is the lowest state found from eight collinear starts. The list's distances and energies, per Fe or Ni atom, are from rougher runs with fewer k-points, on the structure relaxed from parallel spins. With the two compared states relaxed and with the full k-points, the best other state of short period (spins opposed in all of the pairs at 3.84 Å, half at 7.05 Å and all at 7.21 Å) lies 35 meV per Fe or Ni atom higher. An order that turns over less often, as with two layers up and two down, or unevenly, as with one spin in four, lies closer to parallel spins, at +20 meV per Fe or Ni atom with the full k-points, but isn't counted as the best other state. The list leaves out further states, from +55 up.", "By our own fit to the orders' energies, the couplings compete. So a non-collinear order, which this search leaves out, may be lower."]}}